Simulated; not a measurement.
{"formula": "Co2Ni5Rh", "space_group": "Pbam", "property": "plasma frequency and Fermi velocity", "method": {"name": "r²SCAN", "program": "The DFT code and BoltzTraP2 26.3.1", "known_error": "In our tests on 28 metals, its plasma frequencies missed the measured ones by 13% in the median and were mostly too high, most of all in the magnets Fe and FeSn, at 1.7 and 2.6 times the measured."}, "notes": ["BoltzTraP2 interpolated the bands from 1285 irreducible k-points. The sums over the Fermi surface are at 300 K, without spin–orbit coupling. The plasma frequency is Drude's, unscreened. All electrons are taken to have one mean free path λ, which isn't calculated. Correlations that make electrons heavier are left out.", "These are the figures of the magnetic order that is given, and can change much with that order.", "The remaining notes are on the crystal's structure and ground state.", "r²SCAN puts the magnetic metals Cr, Fe and Co too low in energy beside many of their compounds, so one that has been made can seem unstable, most of all where that element is among its competing phases.", "r²SCAN can give a metal moments that are too large, or that the real one lacks, and can choose the wrong order."], "caution": "The crystal's structure or ground state is in some doubt; see the notes after the results.", "structure": {"cell": {"a": 5.066, "b": 10.127, "c": 3.471}, "sites": [["Co", "4g", 0.2503, 0.128, 0], ["Ni", "2b", 0, 0, 0.5], ["Ni", "4g", 0.2379, 0.8721, 0], ["Ni", "4h", 0.0079, 0.2487, 0.5], ["Rh", "2d", 0, 0.5, 0.5]], "relaxed_in": "r²SCAN", "starting_structure": "a calculated one from the Alexandria database"}, "values": {"plasma_frequency_eV": 4.99, "rms_fermi_velocity_1e5_m_per_s": 3.73, "resistivity_times_mean_free_path_1e-16_ohm_m2": 10.7, "lowest_plasma_frequency_eV": 4.6, "highest_plasma_frequency_eV": 5.29, "resistivity_times_mean_free_path_along_best_axis_1e-16_ohm_m2": 9.68, "resistivity_times_mean_free_path_along_worst_axis_1e-16_ohm_m2": 11.8, "spin_polarisation_of_current_percent": 66}, "ground_state": {"method": "r²SCAN", "program": "dft", "energy_above_hull_meV_per_atom": 12, "magnetic_order": "ferromagnetic"}, "notes_on_the_results": {"notes": ["The plasma frequency is 5.29 eV along a, 5.07 along b and 4.60 along c, with a root mean square of 4.99.", "The resistivity times λ is 9.68 × 10⁻¹⁶ Ω m² along a, 10.8 along c and 11.8 along b, with a harmonic mean of 10.7.", "The mean plasma frequency is 4.55 eV for the majority spin and 2.05 eV for the minority spin, which add in squares. In these sums the two spins have 0.12 and 0.64 states per eV and atom, with root-mean-square velocities of 8.47 and 1.67 × 10⁵ m/s. With one relaxation time, the current's spin polarisation is 66%, in favour of the majority spin.", "The remaining notes are on the crystal's structure and ground state.", "The ground state leaves out spin–orbit coupling, which is strong on Rh, and can change or remove the moments, and with them the order and any gap."]}, "run_times": {"this_property": ["r²SCAN single point with band energies, 17 runs (16 atoms, 512 k-points, spin-polarised): from 62 s to 3.0 min (both of those: bands at 160 k-points) on 16 vCPUs (Intel Xeon), summing to 31 min.", "BoltzTraP2, band interpolation and Boltzmann transport, 4 runs (16 atoms, 28 bands): from 39 s (88 irreducible k-points) to 47 s (210 irreducible k-points) on 4 vCPUs (Intel Xeon), summing to 2.8 min.", "Together these used 8.4 vCPU-hours."]}}